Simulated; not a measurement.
{"formula": "NaYbP2O7", "space_group": "P2_1/c", "property": "Bader charges", "method": {"name": "r²SCAN, with Bader's analysis of the density", "program": "our DFT code", "known_error": "In our tests on over 100 crystals, our DFT code's and VASP's mean charges of an element differed by 0.01 e in the median, and by about 0.3 e at most, in perchlorates, where our DFT code's match a calculation with all the electrons."}, "notes": ["Sites are numbered by element in the order of the structure's list, and are given only where an element's atoms differ by 0.05 e or more.", "A Bader charge is not an oxidation state: in a salt it's usually smaller, and in an alloy it also counts how the atoms share the space.", "Our own script averages the atoms' charges, and gives any maximum of the density on a bond between two like atoms of a non-metal or metalloid to those atoms.", "The values leave out spin–orbit coupling.", "The remaining notes are on the crystal's structure and ground state.", "r²SCAN binds trivalent Yb too weakly, by about 0.6 eV for each Yb atom beyond its usual error, and divalent YbCl₂ by 0.4, in our tests against measurement. It also puts Yb's filled 4f levels too high, which narrows the gap of a compound of divalent Yb or closes it.", "Beside the open 4f shell of trivalent Ce, Eu or Yb, the gap in r²SCAN usually opens at the 4f levels, and was 4 to 8 times too narrow in our tests on five oxides.", "With spin–orbit coupling a gap in r²SCAN is usually too narrow, so it needn't be nearer the real one than the gap without.", "r²SCAN can choose the wrong magnetic order, or give one to a crystal that really has none."], "caution": "The crystal's structure or ground state is in some doubt; see the notes after the results.", "structure": {"cell": {"a": 9.04, "b": 5.336, "c": 13.922, "beta": 116.39}, "sites": [["Na", "4e", 0.0548, 0.225, 0.1939], ["Yb", "4e", 0.2456, 0.237, 0.9766], ["P", "4e", 0.188, 0.7177, 0.118], ["P", "4e", 0.3168, 0.7497, 0.8467], ["O", "4e", 0.0285, 0.7019, 0.621], ["O", "4e", 0.1893, 0.063, 0.5976], ["O", "4e", 0.2098, 0.5336, 0.8528], ["O", "4e", 0.2311, 0.6289, 0.543], ["O", "4e", 0.2297, 0.5016, 0.3397], ["O", "4e", 0.3314, 0.7208, 0.7362], ["O", "4e", 0.4912, 0.738, 0.9336]], "relaxed_in": "r²SCAN", "starting_structure": "a measured one from the Crystallography Open Database"}, "values": {"mean_charges_e": {"Na": 0.91, "Yb": 2.3, "P": 3.89, "O": -1.57}, "charges_of_unlike_sites_e": {"O1": -1.57, "O2": -1.56, "O3": -1.57, "O4": -1.56, "O5": -1.57, "O6": -1.6, "O7": -1.55}, "mean_basin_volumes_Å3": {"Na": 8.9, "Yb": 12.5, "P": 2.8, "O": 16.7}}, "ground_state": {"method": "r²SCAN", "program": "our DFT code", "energy_above_hull_meV_per_atom": 4, "magnetic_order": "ferromagnetic", "kind_of_order_is_decided_in_this_method": false}, "notes_on_the_results": {"notes": ["The basins leave out 4% of the cell, where the density is under 0.001 electrons per bohr³.", "The remaining notes are on the crystal's structure and ground state.", "The magnetic order is undecided, since the lowest states are too close to rank with confidence.", "The gap depends on the order: in r²SCAN and on the same k-points, another state, with opposed spins and no net moment, has a gap that is 0.06 eV wider.", "The ground state's band edges weren't searched for again with spin–orbit coupling, so its gap with that may be too wide."]}, "run_times": {"this_property": ["Our DFT code, r²SCAN single point with Bader charges (44 atoms, 72 k-points, spin-polarised): 5.8 min on 16 vCPUs (AMD EPYC)."]}}